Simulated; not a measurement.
{"formula": "BaCaPI", "space_group": "R3m", "property": "relaxed structure and formation energy", "method": {"name": "r²SCAN+rVV10", "program": "dft"}, "notes": ["A learned potential took the relaxation's first steps, and DFT finished it. No distortion of lower symmetry was looked for, except any that an order of spins or orbitals brings, so the crystal may be unstable against one.", "The values with spin–orbit coupling rest on a further run, with no atom moved. All the others leave it out.", "The hull is built from a list of measured and predicted phases of these elements, in the same method. Most of those were relaxed by a learned potential and then loosely by DFT, which in a few left the potential's cell as it was.", "Our list of phases has no other structure of this formula, so none was compared.", "The gap in r²SCAN+rVV10 is typically 20 to 30% too narrow, by our tests."], "structure": {"cell": {"a": 4.49, "c": 23.553}, "sites": [["Ba", "3a", 0, 0, 0], ["Ca", "3a", 0, 0, 0.4638], ["P", "3a", 0, 0, 0.7408], ["I", "3a", 0, 0, 0.224]], "relaxed_in": "r²SCAN+rVV10", "before_relaxation": {"source": "a calculated one from the Open Quantum Materials Database", "space_group": "R3m", "cell": {"a": 4.517, "c": 24.007}, "sites": [["Ba", "3a", 0, 0, 0], ["Ca", "3a", 0, 0, 0.4627], ["P", "3a", 0, 0, 0.7402], ["I", "3a", 0, 0, 0.2231]]}}, "values": {"formation_energy_eV_per_atom": -1.652, "energy_above_hull_meV_per_atom": 27, "cohesive_energy_eV_per_atom": 4.01, "band_gap_eV": 1.69, "gap_is_direct": false, "least_direct_gap_eV": 1.78, "density_g_per_cm3": 4.06, "volume_Å3_per_atom": 34.27, "magnetic_order": "none", "formation_energy_with_spin_orbit_eV_per_atom": -1.646, "band_gap_with_spin_orbit_eV": 1.66, "least_direct_gap_with_spin_orbit_eV": 1.78, "dimensions_of_bonding": 3, "is_polar": true, "nearest_neighbours_Å": {"Ca–P": 2.91, "Ba–P": 3.13, "Ca–I": 3.4}, "neighbours": {"Ba": "3 P at 3.13 Å and 3 I at 3.65 Å [BaP₃I₃ octahedron, angles 76 to 96°]", "Ca": "3 P at 2.91 Å and 3 I at 3.40 Å [CaP₃I₃ octahedron, angles 83 to 101°]", "P": "3 Ca at 2.91 Å and 3 Ba at 3.13 Å", "I": "3 Ca at 3.40 Å and 3 Ba at 3.65 Å"}, "lowest_mixture_of_other_formulas": [{"formula": "Ba2PI", "space_group": "R-3m", "share_of_atoms": 0.5, "formation_energy_eV_per_atom": -1.711, "structure_is_by_analogy": true}, {"formula": "Ca2PI", "space_group": "R-3m", "share_of_atoms": 0.5, "formation_energy_eV_per_atom": -1.647, "structure_is_from": "the Materials Project"}], "energy_above_that_mixture_meV_per_atom": 27}, "notes_on_the_results": {"notes": ["Through its 3 P and 3 I, Ba shares edges with 6 Ba and 6 Ca, and corners with 6 Ca. Through its 3 P and 3 I, Ca shares edges with 6 Ba and 6 Ca, and corners with 6 Ba.", "The formation energy is relative to bcc Ba, fcc Ca, black P (measured enthalpies usually start from red P or else from white P, which lies higher) and solid I₂.", "No moments survive from a start with parallel spins.", "The band gap is indirect, from Γ to the zone-boundary point k = (0, 0.5, 1). The least direct gap lies at the zone-boundary point k = (0, 0.5, 1). Here k is in the reciprocal axes of the conventional cell."], "on_the_method": {"known_error": "On compounds with a large volume per atom in our tests, it missed measured formation enthalpies by 0.06 eV per atom and volumes by 1.7% on average. Its competing phases and elements may have used any of our builds. Put on one zero, their energies agreed within 0.13 meV per atom in nine of ten, but about one magnetic run in fifty ended in another state."}}, "run_times": {"relaxation_and_ground_state": ["The learned potential PET-MAD, first guess at the structure, which DFT may not use (4 atoms): 13 s on 4 vCPUs (Intel Xeon).", "r²SCAN+rVV10 single point, 3 runs (4 atoms): from 8 s (64 k-points, spin-polarised) to 13 s (338 k-points) on 4 vCPUs (Intel Xeon), summing to 30 s.", "r²SCAN+rVV10 relaxation (4 atoms, 64 k-points, 5 steps): 13 s on 4 vCPUs (Intel Xeon).", "r²SCAN+rVV10 single point with band energies, 2 runs (4 atoms, 64 k-points): 8 s (bands at 8 k-points) and 10 s (bands at 51 k-points) on 4 vCPUs (Intel Xeon).", "r²SCAN+rVV10+SOC single point with band energies (4 atoms, 49 k-points, bands at 10 k-points): 17 s on 4 vCPUs (Intel Xeon).", "Together these used 6.1 vCPU-minutes."]}}